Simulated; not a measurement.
{"material": "A free film of monoclinic (P2₁/c) HfO2 with (-101) faces, 8 layers of cations thick, at -3% biaxial strain, bare", "series": ["A free film of monoclinic (P2₁/c) HfO2 with (-101) faces, 8 layers of cations thick, bare. What changes is the strain.", "A free film of HfO2 with faces that come from the fluorite cube's {110}, 8 layers of cations thick, at -3% biaxial strain, bare. What changes is the phase and its face.", "A free film of a compound in the phase monoclinic (P2₁/c) with (-101) faces, 8 layers of cations thick, at -3% biaxial strain, bare. What changes is the compound."], "method": "Plane-wave PAW DFT in VASP 6.6.1, with static nuclei and a 600 eV cutoff, on a neutral periodic film of Hf16O32 with 14 Å of vacuum and a dipole correction. It was cut from the crystal's r²SCAN+rVV10 structure (indexed on a cell of 5.087, 5.183 and 5.249 Å at 90.0°, 99.3° and 90.0°), with a face of 5.027 × 6.492 Å at 90.0°. Energies are on a 2×1 k-mesh that is shifted off Γ. Levels are on a 2×2 one with Γ, which can miss a band's edge, and so are HSE06's energies, as differences from r²SCAN+rVV10's. One-shot HSE06 is HSE06's energy and levels on r²SCAN+rVV10's orbitals, without self-consistency. There is no vibrational energy, substrate or electrode. The learned potential PET-MAD, with an electrostatic term of ours, relaxed 381 arrangements of a face on 2 cuts of the crystal, with the inside held, and then 23 whole films. It also relaxed 6 starts made from the forms that like films take at another thickness or strain, in a smaller cell or in a like compound. With steps from PET-MAD, r²SCAN+rVV10 relaxed 1 structure. No larger cell was searched, and no other phase unless this film or a like one fell into it. Every atom was free, with no symmetry. The other functionals' values are single points on that structure and on its crystal's. By our own marks, a film keeps its phase if at most a twentieth of its middle layers' bonds break, as few are new, and as vectors they lie within 0.42 Å of the crystal's on average. A bond that moves by over 1.2 Å counts as broken.", "known_errors": ["r²SCAN+rVV10's bare surface energies, as means over Wulff shapes, against 17 measured on oxides, nearly all by calorimetry on powders: 28% off on average (our mark is 25%), and 7 are too large in size; the changes between them are 79% off (mark 50%), and 37 of 49 go the right way. This missed our marks. The measurements disagree too: monoclinic ZrO2 has 3.45 J/m² by its heat of solution (Radha et al., 2009), and 1.93 by that of adsorbing water (Drazin and Castro, 2015).", "r²SCAN+rVV10's shifts of the outer atoms, against 18 from diffraction on TiO2, Al2O3, MgO and ZnO: 64% off on average (our mark is 40%), and 12 are too large in size; 16 of 18 have the right sign. This missed our marks.", "The crystals' ionisation energies in HSE06, one-shot or self-consistent, against 9 from photoemission on oxides and GaN: 7% off on average (our mark is 10%), and 3 are too large in size; the changes between them are 71% off (mark 50%), and 24 of 27 go the right way. This missed our marks.", "A search with twice the effort, from another seed, found a lower form, by over 0.02 J/m², in 0 of 40 bare films that keep their phase. The largest gain was 0.00 J/m², or 0% of their mean surface energy.", "The records give the forms so found, but a film with no such start may have missed as much.", "In PBEsol, Quantum ESPRESSO's energies for each area differ from VASP's by 1.1% on average, in 82 of our bare films.", "On average over the 348 of our bare HfO2 films that had both, one-shot HSE06 differs from self-consistent HSE06 by 0.3% in the energy for each area, +0.05 eV (+0.6%) in the ionisation energy and +0.13 eV (+2.5%) in the gap.", "Another code, our DFT code, with its own PAW files, puts the polar, antipolar and tetragonal crystals' r²SCAN+rVV10 energies over the monoclinic's within 2.1 meV per cation of VASP's, and within 3.5%."], "thickness_at_the_crystal's_density_nm": 1.64, "r²SCAN+rVV10_phase": "Of the 78 bonds that its middle has as cut, it has broken 0, and it has made 0 new. As vectors they lie 0.07 Å from the crystal's. The coordination there is 6.8. So it keeps its phase.", "energies": {"about": "The film's energy over that of its crystal under the same strain, for the area of its two faces, so it's their mean.", "surface_energy_J_per_m2": {"r²SCAN+rVV10": 1.793, "r²SCAN": 1.541, "PBEsol": 1.445, "LDA": 1.706, "one-shot HSE06": 1.391, "HSE06": 1.388, "spread_as_percent_of_the_main_value": 23}, "the_compound's_usual_phase": "monoclinic (P2₁/c)", "the_film's_energy_over_that_phase's_crystal_meV_per_cation": {"r²SCAN+rVV10": 528.4, "r²SCAN": 468.6, "PBEsol": 431.2, "LDA": 469.1, "one-shot HSE06": 422.1, "HSE06": 420.3}, "its_own_crystal's_part_of_that_meV_per_cation": {"r²SCAN+rVV10": 71.7, "r²SCAN": 76.1, "PBEsol": 63.3, "LDA": 34.8, "one-shot HSE06": 67.9, "HSE06": 66.9}}, "r²SCAN+rVV10_stress": {"about": "The film's stress beyond its crystal's, as the mean of its two faces. It's positive where a face would shrink, and x is along the cell's first axis.", "surface_stress_N_per_m": {"xx": 1.3, "yy": 6.34, "xy": -0.01}, "the_crystal's_own_GPa": {"xx": -8.79, "yy": -12.13, "xy": 0.05}}, "levels_eV": {"the_top's_vacuum_over_the_bottom's": {"r²SCAN+rVV10": 0.0, "r²SCAN": 0.0, "PBEsol": 0.0, "LDA": 0.0, "HSE06": 0.0}, "about_the_edges": "Against the vacuum beside each face. The film's own edges are its last filled and first empty levels, wherever in the film they lie. The crystal's edges are those of the bulk, placed by the mean potential at the middle layers' cations, so they leave out surface states and confinement.", "the_film's_own_edges": {"r²SCAN+rVV10": {"top": {"ionisation_energy": 6.63, "electron_affinity": 2.21}, "bottom": {"ionisation_energy": 6.63, "electron_affinity": 2.21}, "gap": 4.42}, "one-shot HSE06": {"top": {"ionisation_energy": 7.4, "electron_affinity": 1.8}, "bottom": {"ionisation_energy": 7.4, "electron_affinity": 1.8}, "gap": 5.6}, "HSE06": {"top": {"ionisation_energy": 7.36, "electron_affinity": 1.89}, "bottom": {"ionisation_energy": 7.36, "electron_affinity": 1.89}, "gap": 5.47}}, "the_crystal's_edges": {"r²SCAN+rVV10": {"top": {"ionisation_energy": 6.91, "electron_affinity": 2.41}, "bottom": {"ionisation_energy": 6.91, "electron_affinity": 2.41}, "gap": 4.5}, "one-shot HSE06": {"top": {"ionisation_energy": 7.65, "electron_affinity": 1.94}, "bottom": {"ionisation_energy": 7.65, "electron_affinity": 1.94}, "gap": 5.7}, "HSE06": {"top": {"ionisation_energy": 7.61, "electron_affinity": 2.0}, "bottom": {"ionisation_energy": 7.61, "electron_affinity": 2.0}, "gap": 5.61}}}, "r²SCAN+rVV10_structure": {"about": "Coordinations are Hoppe's effective ones, with their weighted bond lengths. An anion's charge is Bader's, with its hydrogens'. A face's anions are those down to 1.2 Å under its outer layer of cations.", "space_group_within_0.05_A": "P2_1", "its_cut_leaves_two_like_faces": true, "the_crystal": {"coordination": 6.8, "bond_A": 2.108, "bader_charge_e": 2.64, "anions": ["4 O on 3 cations at 2.05 Å, -1.29 e", "4 O on 4 cations at 2.17 Å, -1.35 e"]}, "layers_of_cations_from_the_top": {"coordination": [5.3, 6.9, 6.7, 6.8, 6.8, 6.7, 6.9, 5.3], "bond_A": [2.066, 2.113, 2.113, 2.11, 2.11, 2.113, 2.113, 2.066], "bader_charge_e": [2.59, 2.64, 2.64, 2.64, 2.64, 2.64, 2.64, 2.59]}, "spacings_between_them_A": [1.912, 2.076, 2.077, 2.042, 2.077, 2.076, 1.913], "their_changes_from_the_crystal's_percent": [-7.0, 1.0, 1.1, -0.6, 1.1, 1.0, -6.9], "each_face's_anions_and_any_foreign_ones_inside": {"top": ["1 O on 2 cations at 2.01 Å, -1.25 e", "3 O on 3 cations at 2.09 Å, -1.31 e"], "bottom": ["1 O on 2 cations at 2.01 Å, -1.25 e", "3 O on 3 cations at 2.09 Å, -1.31 e"]}, "cell_A": [[5.027, 0.0, 0.0], [0.0, 6.492, 0.0], [0.0, 0.0, 30.4]], "fractional_positions": {"O": "0.8895 0.8405 0.7690; 0.7640 0.3883 0.7399; 0.2521 0.3527 0.7336; 0.2440 0.9021 0.7140; 0.7218 0.0711 0.6911; 0.7532 0.6577 0.6758; 0.2539 0.5923 0.6634; 0.2925 0.1652 0.6464; 0.7963 0.3388 0.6274; 0.7524 0.9119 0.6056; 0.2484 0.8504 0.5966; 0.1988 0.4263 0.5762; 0.6982 0.5939 0.5590; 0.7488 0.1734 0.5385; 0.2505 0.1079 0.5296; 0.3006 0.6854 0.5085; 0.8006 0.8534 0.4915; 0.7504 0.4310 0.4705; 0.2489 0.3653 0.4615; 0.1981 0.9449 0.4411; 0.6987 0.1124 0.4238; 0.7482 0.6883 0.4034; 0.2524 0.6269 0.3945; 0.2961 0.1999 0.3726; 0.7923 0.3735 0.3536; 0.7533 0.9465 0.3366; 0.2529 0.8810 0.3243; 0.2210 0.4675 0.3089; 0.7428 0.6365 0.2861; 0.7516 0.1860 0.2664; 0.2635 0.1503 0.2602; 0.3891 0.6981 0.2310", "Hf": "0.9762 0.1053 0.7392; 0.0250 0.6239 0.7270; 0.5375 0.3638 0.6826; 0.4591 0.8800 0.6578; 0.9574 0.6179 0.6108; 0.0411 0.1437 0.5930; 0.5429 0.8803 0.5431; 0.4574 0.3995 0.5241; 0.9574 0.1393 0.4759; 0.0428 0.6585 0.4570; 0.5410 0.3951 0.4070; 0.4572 0.9208 0.3892; 0.9588 0.6587 0.3422; 0.0370 0.1749 0.3175; 0.5244 0.9147 0.2730; 0.4757 0.4333 0.2608"}}, "run_times": ["a crystal's r²SCAN+rVV10 relaxation in VASP, with steps from PET-MAD (12 atoms): 473 s on 16 vCPUs (AMD EPYC).", "a crystal's r²SCAN+rVV10 relaxation in VASP, with steps from PET-MAD (12 atoms): 971 s on 8 vCPUs (AMD EPYC).", "a search of the faces with the learned potential PET-MAD, 3 runs (48 atoms): 114 to 211 s each on 16 vCPUs (AMD EPYC, Intel Xeon).", "a film's r²SCAN+rVV10 relaxation in VASP, with steps from PET-MAD (48 atoms): 325 s on 16 vCPUs (AMD EPYC).", "relaxations with the learned potential PET-MAD, 2 runs (48 atoms): 25 to 41 s each on 8 vCPUs (AMD EPYC, Intel Xeon).", "a film's single points in VASP, in r²SCAN+rVV10, r²SCAN, PBEsol and the LDA, with Bader's charges by critic2 (48 atoms): 640 s on 16 vCPUs (AMD EPYC).", "a film's one-shot HSE06 single point in VASP, after one in r²SCAN+rVV10 (48 atoms): 544 s on 16 vCPUs (AMD EPYC).", "a film's HSE06 single point in VASP, after one in r²SCAN+rVV10 (48 atoms): 3,782 s on 32 vCPUs (AMD EPYC).", "a crystal's single points in VASP, in r²SCAN+rVV10, r²SCAN, PBEsol and the LDA, with Bader's charges by critic2, 2 runs (12 atoms): 148 to 165 s each on 8 vCPUs (AMD EPYC, Intel Xeon).", "a crystal's one-shot HSE06 single point in VASP, after one in r²SCAN+rVV10, 3 runs (12 atoms): 103 to 135 s each on 8 vCPUs (AMD EPYC, Intel Xeon).", "a crystal's HSE06 single point in VASP, after one in r²SCAN+rVV10, 2 runs (12 atoms): 563 to 998 s each on 16 vCPUs (AMD EPYC).", "a crystal's single points in VASP, in r²SCAN+rVV10, r²SCAN, PBEsol and the LDA, with Bader's charges by critic2 (12 atoms): 176 s on 16 vCPUs (AMD EPYC).", "a crystal's HSE06 single point in VASP, after one in r²SCAN+rVV10 (12 atoms): 583 s on 32 vCPUs (AMD EPYC)."]}